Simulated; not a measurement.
{"material": "amorphous Zn₄₂Ge₂₅In₁₇Al₁₆ oxide", "family": "amorphous oxide semiconductors", "design": {"base": "Zn", "second": "Ge", "second_percent": 25, "third": "In", "third_percent": 17, "fourth": "Al", "fourth_percent": 16}, "nominal_atomic_percent": {"Al": 6.63, "Ge": 10.35, "In": 7.04, "O": 58.59, "Zn": 17.39}, "method": "One cell of this glass, which learned potentials quenched from the melt and DFT then relaxed. One cell's values scatter about the glass's. Springs kept the hot anions from pairing. So fast a quench leaves more disorder than a real glass has, and the composition may really crystallise or unmix. VASP then calculated the cells in r²SCAN+rVV10 at one k-point, without spin. A cell counts as relaxed if no force is over 0.15 eV/Å. A learned potential proposes how the ions follow a strain or a field, and directions in which it slides are pinned. That can leave one cell's modulus a fifth too high. The moduli are Voigt's averages, an upper bound. Neighbours are counted within 1.32 times the cation's usual distance to its three nearest anions, and their means are over the cations. The mean bond length averages each kind of bond's median. The formation energy is from the elements' crystals and molecules, whose runs had their own cutoff and k-meshes, with no correction. The electrons' responses are plain r²SCAN's. The spectrum is of independent electrons on a finer mesh, with the empty bands raised by HSE06's shift. Tauc's line is fitted where α is 30,000 to 200,000 per cm, and no gap is given where it ends well below the cells' lowest transitions. The index is at 633 nm, from ε∞ in a finite field, with that spectrum's dispersion.", "check_against_measurements": {"summary": "Against measurements on dense films and bulk glasses of oxides and oxynitrides, this method's mean error, and its root-mean-square error in a change, were: density 1% low and 5% (45 cases); Young's modulus 18% low and 21% (29 cases); index 1% high and 3% (34 cases); dielectric constant κ 3% low and 37% (76 cases); Tauc gap 13% low and 23% (31 cases, and 1 with no value). Over amorphous materials of all sorts, they were 1% high and 2% for 50 bond lengths, and 1% high and 13% for 53 coordination numbers. No formation energy or thermal conductivity was compared.", "properties": {"density": {"bar": "met", "least_change_taken_as_resolved": "12%"}, "Young's modulus": {"bar": "missed, with an error in a change of 21% (23% among films), against a bar of 11% and 64% for predicting no change", "least_change_taken_as_resolved": "26%"}, "refractive index": {"bar": "missed, with an error in a change of 4.1% among films, against a bar of 3.5% and 19% for predicting no change", "least_change_taken_as_resolved": "7%"}, "dielectric constant κ": {"bar": "missed, with an error in a change of 37% (45% among films), against a bar of 15% and 90% for predicting no change", "least_change_taken_as_resolved": "57%"}, "mean bond length": {"bar": "missed, with an error in a change of 2.7% among films, against a bar of 2% and 22% for predicting no change", "least_change_taken_as_resolved": "4%"}, "mean coordination number": {"bar": "missed, with an error in a change of 13% (15% among films), against a bar of 10% and 69% for predicting no change", "least_change_taken_as_resolved": "17%"}}}, "atoms_in_the_cell": {"Al": 7, "Ge": 11, "In": 7, "O": 61, "Zn": 18}, "density_g_per_cm3": 5.069, "youngs_modulus_gpa": 92.274, "mean_coordination": 4.512, "mean_bond_length_angstrom": 1.939, "formation_energy_ev_per_atom": -1.937, "static_dielectric_constant": 11.745, "refractive_index": 1.895, "bulk_modulus_gpa": 96.493, "shear_modulus_gpa": 34.415, "electronic_dielectric_constant": 3.466, "hse06_gap_between_levels_at_gamma_ev": 2.658, "failures": [], "structure_from_the_learned_potential": {"cubic_cell_side_angstrom": 10.922, "positions_angstrom": {"Al": [[6.824, 8.774, 7.8], [1.082, 1.223, 6.664], [1.639, 6.665, 8.764], [4.576, 10.35, 9.084], [10.682, 0.855, 1.886], [5.812, 3.886, 9.129], [8.628, 9.074, 5.374]], "Ge": [[10.337, 4.658, 8.138], [3.028, 2.344, 8.7], [9.238, 4.807, 2.146], [1.141, 9.075, 2.41], [7.181, 3.591, 6.013], [8.334, 9.192, 10.51], [5.131, 0.06, 1.381], [2.857, 10.2, 4.967], [7.784, 10.831, 2.78], [9.319, 10.722, 7.778], [2.784, 8.668, 10.68]], "In": [[6.656, 0.466, 6.417], [2.53, 4.739, 6.245], [5.23, 5.341, 3.671], [6.329, 3.157, 1.383], [2.834, 2.628, 2.886], [1.558, 5.719, 3.277], [0.576, 3.577, 10.908]], "O": [[5.196, 9.757, 2.615], [0.591, 7.409, 2.331], [9.193, 10.554, 9.708], [9.357, 10.604, 5.913], [9.436, 7.522, 5.398], [1.898, 2.187, 10.041], [0.706, 7.89, 7.811], [8.126, 1.094, 7.787], [10.265, 5.094, 0.747], [6.898, 0.574, 4.26], [2.69, 9.189, 1.511], [5.997, 5.52, 9.625], [4.896, 3.167, 3.201], [1.755, 10.219, 10.175], [9.944, 3.228, 9.037], [8.46, 6.311, 2.55], [6.691, 0.918, 1.658], [3.471, 6.362, 2.772], [4.017, 1.409, 1.311], [5.954, 7.369, 3.356], [4.127, 3.64, 8.84], [0.743, 5.199, 9.209], [10.405, 1.748, 0.39], [0.228, 4.773, 6.587], [5.887, 2.359, 5.99], [6.936, 9.224, 5.949], [10.877, 10.037, 1.597], [1.533, 7.427, 10.358], [5.892, 10.275, 7.983], [7.813, 9.533, 1.234], [9.55, 7.921, 10.469], [4.02, 8.963, 5.434], [3.502, 8.888, 8.951], [3.741, 0.805, 8.525], [10.316, 4.857, 3.604], [2.061, 2.625, 7.239], [0.279, 1.746, 5.259], [1.834, 6.541, 5.219], [7.035, 3.957, 7.754], [6.615, 2.753, 10.218], [7.076, 5.009, 4.972], [0.086, 0.398, 8.002], [8.773, 2.989, 5.656], [5.526, 5.035, 1.511], [1.499, 9.513, 4.06], [8.232, 9.307, 3.638], [3.527, 0.757, 4.324], [1.958, 3.874, 4.34], [2.124, 4.269, 1.407], [9.118, 5.939, 8.091], [7.029, 8.523, 9.592], [4.815, 10.187, 10.797], [8.719, 8.999, 7.645], [2.024, 10.642, 6.472], [9.268, 0.873, 2.943], [8.265, 3.413, 2.068], [5.866, 7.316, 7.533], [1.413, 1.33, 2.167], [4.062, 7.388, 0.145], [3.096, 6.273, 7.914], [4.405, 5.362, 5.605]], "Zn": [[0.288, 7.208, 5.921], [8.226, 2.428, 9.248], [7.523, 7.91, 2.346], [1.771, 9.634, 8.131], [9.358, 1.328, 4.856], [9.826, 7.672, 8.573], [8.67, 6.02, 4.516], [5.71, 8.946, 4.443], [4.189, 7.138, 6.346], [0.087, 0.415, 10.066], [10.843, 6.968, 0.564], [10.86, 3.599, 4.994], [2.372, 0.767, 0.496], [7.196, 5.975, 8.193], [5.265, 1.641, 4.24], [4.723, 6.881, 9.232], [3.714, 5.435, 1.007], [4.439, 7.935, 2.103]]}}, "structure_relaxed_by_dft": {"cubic_cell_side_angstrom": 10.892, "positions_angstrom": {"Al": [[6.802, 8.746, 7.767], [1.081, 1.218, 6.634], [1.644, 6.637, 8.753], [4.563, 10.315, 9.057], [10.645, 0.863, 1.881], [5.797, 3.883, 9.112], [8.619, 9.039, 5.368]], "Ge": [[10.307, 4.63, 8.099], [3.021, 2.341, 8.672], [9.196, 4.781, 2.122], [1.114, 9.054, 2.406], [7.163, 3.592, 6.003], [8.3, 9.171, 10.48], [5.112, 0.064, 1.383], [2.846, 10.171, 4.944], [7.764, 10.796, 2.771], [9.297, 10.696, 7.76], [2.785, 8.648, 10.655]], "In": [[6.636, 0.469, 6.401], [2.545, 4.71, 6.231], [5.222, 5.329, 3.657], [6.283, 3.14, 1.375], [2.819, 2.628, 2.873], [1.556, 5.705, 3.275], [0.571, 3.573, 10.861]], "O": [[5.161, 9.738, 2.627], [0.57, 7.384, 2.344], [9.167, 10.532, 9.681], [9.351, 10.567, 5.902], [9.425, 7.488, 5.39], [1.892, 2.179, 10.012], [0.714, 7.861, 7.798], [8.102, 1.1, 7.763], [10.211, 5.072, 0.713], [6.878, 0.572, 4.253], [2.67, 9.171, 1.52], [5.99, 5.512, 9.628], [4.874, 3.163, 3.195], [1.754, 10.185, 10.137], [9.923, 3.197, 8.999], [8.437, 6.292, 2.531], [6.67, 0.922, 1.649], [3.458, 6.345, 2.767], [4.014, 1.432, 1.292], [5.942, 7.345, 3.351], [4.112, 3.648, 8.8], [0.749, 5.167, 9.176], [10.361, 1.757, 0.389], [0.232, 4.774, 6.549], [5.864, 2.361, 5.985], [6.925, 9.197, 5.931], [10.819, 10.013, 1.581], [1.531, 7.397, 10.346], [5.881, 10.251, 7.961], [7.76, 9.518, 1.231], [9.518, 7.902, 10.45], [4.009, 8.934, 5.417], [3.506, 8.851, 8.915], [3.732, 0.801, 8.491], [10.294, 4.835, 3.573], [2.053, 2.624, 7.208], [0.289, 1.731, 5.219], [1.871, 6.529, 5.215], [7.023, 3.95, 7.746], [6.576, 2.724, 10.19], [7.063, 4.996, 4.944], [0.096, 0.41, 7.981], [8.761, 2.991, 5.647], [5.514, 5.027, 1.499], [1.468, 9.493, 4.06], [8.231, 9.275, 3.631], [3.512, 0.767, 4.309], [1.956, 3.862, 4.332], [2.108, 4.264, 1.394], [9.098, 5.921, 8.072], [6.992, 8.5, 9.562], [4.769, 10.149, 10.775], [8.69, 8.966, 7.623], [2.023, 10.612, 6.455], [9.241, 0.881, 2.939], [8.219, 3.386, 2.07], [5.855, 7.284, 7.501], [1.411, 1.318, 2.161], [4.055, 7.365, 0.154], [3.099, 6.252, 7.898], [4.419, 5.324, 5.598]], "Zn": [[0.303, 7.157, 5.916], [8.2, 2.411, 9.238], [7.506, 7.885, 2.335], [1.768, 9.595, 8.098], [9.326, 1.321, 4.852], [9.807, 7.656, 8.555], [8.661, 5.998, 4.499], [5.707, 8.919, 4.436], [4.159, 7.114, 6.316], [0.097, 0.435, 10.029], [10.8, 6.943, 0.577], [10.831, 3.584, 4.967], [2.372, 0.76, 0.493], [7.186, 5.969, 8.19], [5.249, 1.646, 4.236], [4.716, 6.868, 9.201], [3.699, 5.435, 0.989], [4.417, 7.919, 2.113]]}}, "run_times": ["melt and quench on the learned potential PET-MAD-S 1.6 (with VASP's single points, to correct its pressure), 6 runs (99 to 104 atoms): 2,093 to 5,571 s each on 16 vCPUs (AMD EPYC, Intel Xeon).", "r²SCAN+rVV10 relaxation in VASP, 6 runs (99 to 104 atoms): 675 to 2,714 s each on 16 vCPUs (AMD EPYC, Intel Xeon).", "r²SCAN response to a field in VASP, 4 runs (99 to 104 atoms): 1,476 to 3,103 s each on 16 vCPUs (AMD EPYC, Intel Xeon).", "r²SCAN+rVV10 force constants in VASP, 4 runs (99 to 104 atoms): 1,589 to 1,900 s each on 16 vCPUs (AMD EPYC, Intel Xeon).", "r²SCAN+rVV10 elastic constants in VASP, 6 runs (99 to 104 atoms): 2,066 to 5,573 s each on 16 vCPUs (AMD EPYC, Intel Xeon).", "HSE06 levels in VASP, 4 runs (99 to 104 atoms): 231 to 422 s each on 16 vCPUs (AMD EPYC).", "r²SCAN optical spectrum in VASP, 4 runs (99 to 104 atoms): 1,080 to 2,707 s each on 16 vCPUs (AMD EPYC, Intel Xeon)."]}